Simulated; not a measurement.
{"step": "CH4* → CH3* + H*", "face": "IrAl(110)", "about": "Part of a network of reactions for the thermal atomic layer deposition of IrAl on itself. The slab was cut from the crystal at rev-vdW-DF2's lattice (a = 3.006 Å), and is 6.5 Å thick, with its lowest 50% of atoms held and Al and Ir outermost. In rev-vdW-DF2 it had the lowest surface energy, by only 1 to 3%, of 8 endings of 5 low-index faces that aren't polar, each in its smallest cell, at chemical potentials midway between those of the film's equilibria with its two neighbouring solids. In rev-vdW-DF2's tests of this slab with Cl, CO and an adatom, a finer k-mesh than the energies' moved an energy of adsorption by up to 0.04 eV (2.2%), a wider cell (where the site was the same) by 0.02 eV (1.0%), and more held layers by 0.08 eV (4.1%), where the percentages are of those energies' mean size.", "method": "Plane-wave PAW DFT in our DFT code. rev-vdW-DF2 made the structures and vibrations, from starts that learned potentials proposed, and r²SCAN+rVV10, optB88-vdW and RPBE are single points on those structures. optB88-vdW is close kin to rev-vdW-DF2, so their agreement shows little, and RPBE has no dispersion, so it binds large fragments too weakly. A star marks what is adsorbed. Each fragment is alone in its cell on a clean face, where a film that grows is crowded and rough. Energies are electronic, with no zero-point energy unless they say so. The slab is Al32Ir32, with its lowest 32 atoms held, in a cell of 1.02 nm² by 22.5 Å, with a dipole correction. Its k-mesh is 2×2 shifted for structures and 3×3 for energies, which are extrapolated from a Gaussian smearing of 0.2 eV. Each energy had a search for lower electronic states. rev-vdW-DF2's also tested for a magnet, and the other methods have spin only where it found one. Wavenumbers are with the slab held still, so by the reduced mass the stretch of a bond to one of its atoms is too low, by up to about half where that atom is much the lighter. Reactants and products are each at their lowest found, and apart, from runs that aren't among those timed here. Free molecules and solids were relaxed in rev-vdW-DF2 too, in cells and meshes of their own, and each method has one cutoff for them and the slab. Atoms count as bonded within 1.22 times the sum of their covalent radii plus 0.1 Å, and hollows of different stacking aren't told apart.", "search": "The learned potential PET-MAD began 18 scans and 40 guesses with the bonds half made, and refined the lowest, which it also tried at 24 other places. Another learned potential climbed from 32 copies of the lowest tops. DFT tried 3 of the lowest paths, and a lower one may exist. Moves between sites and conformers are taken to be faster than the step. One calculator jumped between all these structures, which is the likely cause of any warning on its trajectory's energy.", "known_errors": ["Against 15 barriers of small molecules on Ru, Rh, Ir and NiAl, derived from measurements (three are those of functionals that match molecular beams, one of them RPBE), the mean absolute error was 0.41 eV (46% of the mean size) in rev-vdW-DF2, 0.50 (55%) in r²SCAN+rVV10, 0.35 (39%) in optB88-vdW and 0.16 (18%) in RPBE. On average rev-vdW-DF2 put the 7 from the gas 0.56 eV (77%) too low, the 5 splittings on the surface 0.29 eV (31%) too low and the 3 recombinations 0.28 eV (22%) too high. In rev-vdW-DF2, 29 differences between them of over 0.2 eV (0.87 on average) were 58% off, and 86% had the right sign. So rev-vdW-DF2 missed our pass mark (0.2 eV and 25%, with differences under 50% off and 85% right in sign). RPBE met it. Trends between faces are barely tested. No measured case had a halogen, a precursor or a large ligand, or was on Mo or a silicide.", "A random 162 steps were searched again on PET-MAD alone, about three times as hard and from another seed. In rev-vdW-DF2 its top was over 0.1 eV lower (about 14% of a typical barrier) in 24, and that much higher in 11. Only 10 of the lower ones were converged saddles that lead to the products, and those were at most 0.5 eV lower.", "As a test of the program alone, VASP made r²SCAN+rVV10 single points on the same structures for 1099 steps of smaller fragments without spin. Its barriers differed from our DFT code's by a mean 0.004 eV (0.6% of their mean size), and by at most 0.03."], "outcome": "The top is a saddle that was converged on DFT's forces, with a negative curvature along its mode. DFT relaxations from its two sides gave the structures before and after it. Those could stop at 0.05 eV/Å, so either may be a shelf and no true minimum.", "top_above_the_reactants_eV": {"rev-vdW-DF2": 0.64, "r²SCAN+rVV10": 0.53, "optB88-vdW": 0.77, "RPBE": 0.93, "range": "0.40 eV, 56% of their mean size (0.24 eV without RPBE)"}, "top_above_the_free_molecule_eV": {"rev-vdW-DF2": 0.52, "r²SCAN+rVV10": 0.39, "optB88-vdW": 0.61, "RPBE": 0.98, "range": "0.59 eV, 94% of their mean size (0.22 eV without RPBE)", "signs": "agree"}, "reaction_energy_eV": {"rev-vdW-DF2": -0.08, "r²SCAN+rVV10": -0.18, "optB88-vdW": 0.0, "RPBE": 0.23, "range": "0.41 eV, 335% of their mean size (0.18 eV without RPBE)", "signs": "differ, but only by RPBE's"}, "rates": {"about": "By transition-state theory, at kT/h over the highest in free energy of the top and the two sides, with no tunnelling, diffusion or count of equivalent paths. Where two fragments meet, a constant is per site, and is to be multiplied by both coverages. The adsorbate's atoms vibrate harmonically on a rigid slab, with imaginary modes and those under 50 cm⁻¹ raised to that, which understates the entropy of what is loosely bound.", "°C": [200, 300, 400], "forward": {"rev-vdW-DF2_zero_point_change_to_the_top_eV": -0.09, "rev-vdW-DF2_prefactor_over_the_top_at_300_°C_per_s": "5.1e+10", "log10_rate_constant_per_s": {"rev-vdW-DF2": [4.8, 5.8, 6.5], "r²SCAN+rVV10": [6.0, 6.8, 7.4], "optB88-vdW": [3.5, 4.7, 5.6], "RPBE": [1.8, 3.3, 4.4], "range": [4.2, 3.5, 3.0], "range_without_RPBE": [2.5, 2.1, 1.8]}}, "backward": {"rev-vdW-DF2_zero_point_change_to_the_top_eV": 0.0, "rev-vdW-DF2_prefactor_over_the_top_at_300_°C_per_s": "1.9e+12", "log10_rate_constant_per_s": {"rev-vdW-DF2": [4.5, 5.8, 6.8], "r²SCAN+rVV10": [4.7, 6.0, 6.9], "optB88-vdW": [4.1, 5.5, 6.5], "RPBE": [4.7, 6.1, 7.0], "range": [0.6, 0.6, 0.5], "range_without_RPBE": [0.6, 0.5, 0.4]}}, "from_the_gas": {"about": "Of an ideal gas that is trapped at every collision, and then either leaves or takes this step, on 15 sites a nm².", "collisions_per_site_and_s_at_10_Pa": [20000.0, 18000.0, 17000.0], "log10_chance_per_collision": {"rev-vdW-DF2": [-6.8, -5.8, -5.1], "r²SCAN+rVV10": [-5.4, -4.7, -4.1], "optB88-vdW": [-7.7, -6.6, -5.8], "RPBE": [-11.7, -9.9, -8.6], "range": [6.3, 5.2, 4.5], "range_without_RPBE": [2.3, 1.9, 1.7]}}}, "in_rev-vdW-DF2": {"apart": {"CH4*": "no bond to the slab", "CH3*": "C to 1 Ir", "H*": "H to 1 Ir"}, "along_the_path": {"before": {"eV_against_the_top_on_the_structures_mesh": -0.66, "parting_C1–H3_Å": 1.1, "bonded": "no bond to the slab"}, "top": {"eV_against_the_top_on_the_structures_mesh": 0.0, "parting_C1–H3_Å": 1.48, "bonded": "C to 1 Ir; H to 1 Ir"}, "after": {"eV_against_the_top_on_the_structures_mesh": -0.44, "parting_C1–H3_Å": 2.29, "bonded": "C to 1 Ir; H to 1 Ir"}}, "at_the_top": {"bonds_to_the_slab_Å": {"C1–Ir(s)": [2.35], "H3–Ir(s)": [1.64]}, "own_bonds_Å": {"C1–H2": 1.1, "C1–H4": 1.1, "C1–H5": 1.1}, "bader_charge_e": -0.05, "bader_charges_e": {"C1": -0.15, "H2": 0.03, "H3": -0.0, "H4": 0.04, "H5": 0.04}, "work_function_eV": {"clean": 5.22, "with_it": 4.8}, "d_band_centre_of_the_bonded_atoms_when_clean_eV": -1.69, "largest_move_of_a_slab_atom_Å": 0.17, "wavenumbers_cm-1": "791i 66 125 131 316 410 882 891 1213 1405 1434 2023 2957 3036 3062", "structure_Å": "C1 0.00 0.00 2.24; H2 0.89 -0.64 2.24; H3 -0.97 0.69 1.37; H4 0.24 0.94 2.75; H5 -0.81 -0.54 2.76; Ir(s) -0.33 0.24 -0.07"}}, "notes": ["No barrier was sought between the gas and its adsorbed state."], "run_times": ["a search for a fragment's poses with the learned potential PET-MAD (69 atoms): 105 s on 16 vCPUs (Intel Xeon).", "a search for a step's saddles with the learned potential PET-MAD (69 atoms): 756 s on 16 vCPUs (Intel Xeon).", "rev-vdW-DF2 search for a saddle and its ends in our DFT code, with the learned potential PET-MAD choosing the steps (69 atoms): 480 s on 16 vCPUs (AMD EPYC).", "rev-vdW-DF2 relaxation of a slab in our DFT code (64 atoms): 18 s on 16 vCPUs (AMD EPYC).", "rev-vdW-DF2 single point on a slab in our DFT code, with a search for lower electronic states, 3 runs (64 to 69 atoms): 18 to 431 s each on 16 vCPUs (AMD EPYC, Intel Xeon).", "r²SCAN+rVV10 single point on a slab in our DFT code, with a search for lower electronic states, 2 runs (64 to 69 atoms): 67 to 81 s each on 16 vCPUs (AMD EPYC).", "optB88-vdW single point on a slab in our DFT code, with a search for lower electronic states, 2 runs (64 to 69 atoms): 24 to 96 s each on 16 vCPUs (AMD EPYC, Intel Xeon).", "RPBE single point on a slab in our DFT code, with a search for lower electronic states, 2 runs (64 to 69 atoms): 18 to 21 s each on 16 vCPUs (AMD EPYC).", "searches for saddles and their ends with a learned potential, and not DFT (69 atoms): 5 s on one shared H100.", "rev-vdW-DF2 force constants of an adsorbate by finite differences in our DFT code (69 atoms): 677 s on 16 vCPUs (Intel Xeon)."]}